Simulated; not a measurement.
{"formula": "RhAuBi3", "space_group": "P2_1/c", "property": "plasma frequency and Fermi velocity", "method": {"name": "r²SCAN+rVV10", "program": "The DFT code and BoltzTraP2 26.3.1", "known_error": "In our tests on 28 metals, its plasma frequencies missed the measured ones by 13% in the median and were mostly too high, most of all in the magnets Fe and FeSn, at 1.7 and 2.6 times the measured."}, "notes": ["BoltzTraP2 interpolated the bands from 6425 irreducible k-points. The sums over the Fermi surface are at 300 K, without spin–orbit coupling. The plasma frequency is Drude's, unscreened. All electrons are taken to have one mean free path λ, which isn't calculated. Correlations that make electrons heavier are left out."], "values": {"plasma_frequency_eV": 3.22, "rms_fermi_velocity_1e5_m_per_s": 4.48, "resistivity_times_mean_free_path_1e-16_ohm_m2": 23.1, "lowest_plasma_frequency_eV": 2.67, "highest_plasma_frequency_eV": 3.56, "resistivity_times_mean_free_path_along_best_axis_1e-16_ohm_m2": 19.3, "resistivity_times_mean_free_path_along_worst_axis_1e-16_ohm_m2": 32.1}, "structure": {"cell": {"a": 7.006, "b": 7.343, "c": 9.954, "beta": 92.86}, "sites": [["Rh", "4e", 0.0746, 0.2466, 0.4139], ["Au", "4e", 0.28, 0.748, 0.7479], ["Bi", "4e", 0.0747, 0.0959, 0.662], ["Bi", "4e", 0.2491, 0.5591, 0.495], ["Bi", "4e", 0.4076, 0.0793, 0.3668]], "relaxed_in": "r²SCAN+rVV10", "starting_structure": "a calculated one from the Alexandria database"}, "ground_state": {"method": "r²SCAN+rVV10", "program": "dft", "energy_above_hull_meV_per_atom": 62, "magnetic_order": "none"}, "notes_on_the_results": {"notes": ["The plasma frequency is 3.56 eV normal to the ab plane, 3.35 along b and 2.67 along a, with a root mean square of 3.22. On their own k-mesh, these sums have 0.51 states per eV and atom at the Fermi level.", "The resistivity times λ is 19.3 × 10⁻¹⁶ Ω m² along c, 21.3 along b and 32.1 normal to the bc plane, with a harmonic mean of 23.1."]}, "run_times": {"this_property": ["r²SCAN+rVV10 single point with band energies, 19 runs (20 atoms, 96 k-points): from 31 s (bands at 53 k-points) to 4.1 min (bands at 918 k-points) on 16 vCPUs (Intel Xeon), summing to 46 min.", "BoltzTraP2, band interpolation and Boltzmann transport, 5 runs (20 atoms, 8 bands): from 3 s (53 irreducible k-points) to 38 s (2,282 irreducible k-points) on 4 vCPUs (AMD EPYC), summing to 57 s.", "BoltzTraP2, band interpolation and Boltzmann transport (20 atoms, 8 bands, 6,425 irreducible k-points): 2.0 min on 32 vCPUs (AMD EPYC).", "Together these used 13 vCPU-hours."]}}